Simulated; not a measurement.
{"formula": "K2CdSb(SH)S3", "space_group": "P-1", "property": "large polarons", "method": {"name": "r²SCAN+rVV10, by Fröhlich's model and Feynman's solution of it, from the band masses, the Born charges and the vibrations at Γ, with the response to a field in r²SCAN", "program": "dft", "known_error": "In our tests on six simple semiconductors and halides, the electrons' coupling lay within 20% of the value that follows from measurements in five (listed by Devreese, arXiv:cond-mat/0004497) and was half of it in CuCl (whose measured phonon we took from memory), and holes, edges of d or f bands and compounds of Pb, Bi or Po weren't tested."}, "notes": ["Spin–orbit coupling is left out. Where an edge is made of the levels of Sb, other than s levels, it can change that carrier's mass severalfold, and the other values change with the mass.", "Masses are in electron masses, at the polar phonons' energy from each band edge, and α is the Fröhlich coupling. The model leaves out short-range forces, which can trap a carrier whatever its α.", "Here k is in the reciprocal vectors of the cell that is given.", "The remaining notes are on the crystal's structure and ground state.", "The gap in r²SCAN+rVV10 is typically 20 to 30% too narrow, by our tests."], "values": {"electron_frohlich_coupling": null, "electron_polaron_binding_meV": null, "electron_polaron_mass_m_e": null, "hole_frohlich_coupling": 4.13, "hole_polaron_binding_meV": 119, "hole_polaron_mass_m_e": null, "mean_longitudinal_polar_phonon_meV": 27}, "structure": {"cell": {"a": 7.195, "b": 7.477, "c": 8.756, "alpha": 77.16, "beta": 88.62, "gamma": 87.39}, "sites": [["K", "2i", 0.203, 0.1533, 0.0564], ["K", "2i", 0.2613, 0.8798, 0.5741], ["Cd", "2i", 0.2591, 0.6157, 0.2042], ["Sb", "2i", 0.2605, 0.3786, 0.6146], ["H", "2i", 0.3842, 0.6365, 0.8766], ["S", "2i", 0.0012, 0.1841, 0.7065], ["S", "2i", 0.2064, 0.602, 0.9217], ["S", "2i", 0.3133, 0.2923, 0.362], ["S", "2i", 0.4892, 0.1658, 0.7631]], "relaxed_in": "r²SCAN+rVV10", "starting_structure": "a calculated one from the Open Quantum Materials Database"}, "ground_state": {"method": "r²SCAN+rVV10", "program": "dft", "energy_above_hull_meV_per_atom": 0, "magnetic_order": "none"}, "notes_on_the_results": {"notes": ["ε∞ is 4.21 and ε₀ is 8.03, and 1/ε∞ − 1/ε₀, as a mean over directions, is 0.112. The longitudinal polar modes that screen most lie between 13 and 43 meV. One mean stands for them only roughly.", "Electrons, at the zone-boundary point k = (0, 0.5, 0): the conductivity mass is 1.1, and α uses ⟨√m⟩² = 1.3. Summed over the polar modes, α is 2.87, and with a mean phonon of 28 meV the length √(ħ/2mω) is 10.4 Å. The polaron is bound by 82.4 meV, and its mass is 2.9. With the band's anisotropy, the coupling adds to the polaron's mass, to first order, as α = 4.30 would in a round band. By direction and band, the masses run from about 0.42 to 23 or more, so one mass stands for them only roughly. The conductivity mass and the polaron's mass are unsure, since they depend on how the band is interpolated and averaged between the calculated directions. The band is no ellipsoid, and by a rough estimate its warping could change the polaron's mass by over a fifth. None of these numbers for the electrons counts as a value, since in some directions their band turns back short of the energy at which its mass is fitted, so that the fitted masses jump from one direction to the next.", "Holes, at a point near k = (0, 0.3, 0.25): the conductivity mass is 2.2, and α uses ⟨√m⟩² = 2.6. Summed over the polar modes, α is 4.13, and with a mean phonon of 27 meV the length √(ħ/2mω) is 7.4 Å. The polaron is bound by 119 meV, and its mass is 8.0. With the band's anisotropy, the coupling adds to the polaron's mass, to first order, as α = 5.43 would in a round band. By direction and band, the masses run from about 0.91 to 14 or more, so one mass stands for them only roughly. The band is no ellipsoid, and by a rough estimate its warping could change the polaron's mass by over a fifth. So the polaron's mass counts as no value. At the zone-boundary point k = (0, 0.5, 0) the valence bands are within 0.03 eV of this edge, which a parabola with that conductivity mass wouldn't be, so the holes' values are rough.", "Each band within 0.12 eV of an edge is calculated out to 0.4 Å⁻¹ from it, and interpolated smoothly between the calculated directions. The conductivity mass is from the carriers' mean squared speed in those bands, by Boltzmann's weights. Their kT is set to two fifths of the phonons' energy, so that a parabolic band's current would be carried at that energy.", "For the coupling and the range of masses, a band is taken as a parabola in each direction, which understates α and the polaron's mass where it flattens further out. Where it doesn't reach the phonons' energy, the parabola is fitted where it comes nearest to that, and is rough. In the coupling, a split-off band counts by its Boltzmann factor at 300 K, or is left out if it's over 0.04 eV away and flat in some direction. A polaron's mass is the conductivity mass times the factor that Feynman's whole solution gives for the ellipsoid that best fits its band."]}, "run_times": {"this_property": ["r²SCAN+rVV10 finite-difference Γ-point phonons with their ground state (18 atoms, 24 k-points): 3.4 min on 16 vCPUs (AMD EPYC).", "r²SCAN DFPT permittivity and Born charges with their ground state (18 atoms, 24 k-points, further k-points of its own for the field's response): 34 s on 16 vCPUs (AMD EPYC).", "r²SCAN+rVV10 single point with band energies, 4 runs (18 atoms, 24 k-points): from 8 s (bands at 15 k-points) to 35 s (bands at 392 k-points) on 16 vCPUs (AMD EPYC), summing to 73 s.", "r²SCAN+rVV10 single point with band energies (18 atoms, 24 k-points, bands at 393 k-points): 2.1 min on 16 vCPUs (Intel Xeon).", "Together these used 1.9 vCPU-hours."]}}